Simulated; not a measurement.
{"formula": "LiCaRuF6", "space_group": "P-31c", "property": "band gap", "method": {"name": "HSE06, without phonons or spin–orbit coupling", "program": "dft", "known_error": "In our one test on a magnet of a 4d or 5d metal HSE06's gap was about 2 eV wider than the measured one, and in 44 magnetic insulators of 3d metals it missed by 0.7 eV on average."}, "notes": ["Excitations within a partly filled d shell can absorb light far below this gap.", "An atomic sphere holds only a third to three quarters of a 4d or 5d ion's spin.", "The remaining notes are on the crystal's structure and ground state.", "r²SCAN can choose the wrong magnetic order, or give one to a crystal that really has none."], "caution": "The crystal's structure or ground state is in some doubt; see the notes after the results.", "values": {"band_gap_eV": 2.81, "gap_type": "direct", "valence_top_at": "Γ", "conduction_bottom_at": "Γ", "least_direct_gap_eV": 2.81, "sizes_of_the_largest_moments_within_atomic_spheres_μB": {"Ru": 0.67}}, "structure": {"cell": {"a": 5.193, "c": 9.809}, "sites": [["Li", "2c", "1/3", "2/3", 0.25], ["Ca", "2b", 0, 0, 0], ["Ru", "2d", "2/3", "1/3", 0.25], ["F", "12i", 0.0036, 0.3509, 0.6386]], "relaxed_in": "r²SCAN", "starting_structure": "a calculated one from the Alexandria database"}, "ground_state": {"method": "r²SCAN", "program": "dft", "energy_above_hull_meV_per_atom": 36, "band_gap_eV": 0.89, "magnetic_order": "ferromagnetic", "kind_of_order_is_decided_in_this_method": false}, "notes_on_the_results": {"notes": ["Both edges belong to the minority spin.", "The remaining notes are on the crystal's structure and ground state.", "The magnetic order is undecided, since the lowest states are too close to rank with confidence.", "The ground state leaves out spin–orbit coupling, which is strong on Ru, and can change or remove the moments, and with them the order and any gap."]}, "run_times": {"this_property": ["HSE06 single point with band energies (18 atoms, 48 k-points, bands at 3 k-points, spin-polarised): 26 s on 16 vCPUs (AMD EPYC)."]}}